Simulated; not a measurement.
{"series": "Guests put into the same voids of amorphous WN, in which only the guest changes", "guest": "P", "host": "amorphous WN", "what": "One extra P atom, put in turn into each cell's roomiest void and the roomiest that lies 4.5 Å or more from that, and the lowest way that was found out of the place in which it comes to rest. That can be the site of a host atom, which it has pushed away. These are single hops, often uphill or with neighbours moving too, and not a path across the film.", "method": "Plane-wave PAW DFT in our DFT code, in neutral cells at the host's own lattice, with a Gaussian smearing of 0.1 eV and no vibrational terms. r²SCAN relaxed the atoms to about 0.025 eV/Å, and ran climbing-image elastic bands to 0.06, at the one k-point (¼, ¼, ¼) and without the program's default test that a top has only one unstable direction. Its energies are single points with a search for lower electronic states, on a shifted 2×2×2 mesh, with a smooth cutoff centred on 510 eV, and are extrapolated to no smearing. PBEsol and RPBE have the same structures, scaled to the host's volume in that functional, with no relaxation or search of their own, so a very low barrier can come out negative. They start from r²SCAN's state, or for a foreign guest from V to Ni afresh, with a moment on it.", "search": "The learned potential PET-MAD-S 1.6 let the guest fall, up to six times, to any lower state that it found within 2 Å or behind a barrier under 0.3 eV. It then pulled it in up to 16 directions until it rested in a well 2 Å or more away, and relaxed up to six of those paths. r²SCAN ran up to four of the lowest. From r²SCAN's start, another learned potential then made bands to up to 32 points around the guest, and r²SCAN ran up to three of the lowest. Where r²SCAN met a lower start, both searches proposed again from there, for up to six rounds in all. r²SCAN's lowest band from the last start that moves the guest 1.8 Å or more is given, with any that ends in a well preferred.", "definitions": "The solution energy is the cell's with the guest, less the host's and that of an atom of the guest's element. Where the host relaxed to a lower state once the guest was taken out, that state is the reference (host_settled_by_eV). The barrier is the path's top over its start, and the top over the element is the sum of those two. Any settling of the glass along the path counts in its top and end. An element's reference is its crystal, relaxed in each functional: black P, which swells by over 30% in RPBE. A rate is (kT/h) exp(−barrier/kT), with that prefactor assumed, for a guest that is already at the start. It ignores the hop back, and so is no rate of diffusion. Neighbours lie within 0.45 Å of the sum of the two covalent radii. Charges and volumes are Bader's, and are null where the program warned of unstable basins at or beside the guest, and for Be, whose charges proved erratic. Moments are Hirshfeld's, and in a host that is otherwise no magnet a small one on the cell alone may be an artefact. atoms_near lists those within 3.6 Å of the guest, by their x, y and z from it in Å. band is at the one k-point, and gives each image's distance of the guest from its start in Å, and its energy in eV. Of the other bands, an unfinished one was usually stopped as too high, so its top is no saddle, and one to no well ends under 0.05 eV below its top. band's_warnings are the program's own codes. estimated_change_at_a_relaxed_volume_eV comes from the pressures and the bulk modulus, and isn't included in any value.", "lab_check": "This missed its check. It rests on three loose measurements of Cu's activation energy, with a mark of 25% on average. The last probably includes the energy of solution, and our mean top over the element is 58% under it. We found no value that we could use for amorphous Ta–N, Ta–Si–N, Ti–Si–N, W–N or a carbide. In 32 scored cases in metallic glasses the same barrier was on average 53% off, and too low in all. So these single hops' barriers and rates shouldn't be taken for those of long-range diffusion. No solution energy was checked.", "known_errors": "Sites differ, so in nitrides and carbides a case's mean solution energy has a standard error of about 0.24 eV (34% of its typical size), and its mean barrier one of 0.23 eV (18%). In other hosts those are 0.16 eV (26%) and 0.18 eV (16%). A missed path leaves a barrier too high, and a missed site leaves a solution energy too high and usually its barrier too low. A settling of the glass that no run exposed counts as binding, and leaves a solution energy too low. The later rounds of the search lowered the first round's top by over 0.1 eV in 161 of 791 voids. In 5% of hops the motion across the top is chiefly the host's, so the barrier of the guest's own step may differ. In 15 cases, a search twice as hard from another seed moved 90 solution energies by a mean of 0.24 eV (31% of their mean size): 22 down and 14 up by over 0.1 eV, and at worst by 2.0. It moved 88 barriers by a mean of 0.29 eV (22% of their mean size): 22 down and 24 up by over 0.1 eV, and at worst by 2.5. It moved those 15 cases' mean barriers by a mean of 0.16 eV (12% of their mean size). Going from the one k-point to the mesh moved 1309 barriers of voids and vacancies by a mean of 0.05 eV (5% of their mean size), and a 3×3×3 mesh then moved 16 voids' barriers by a mean of 0.02 eV (1% of their mean size). VASP's r²SCAN, on the same structures, differed from 23 barriers by a mean of 0.005 eV (0.5% of their mean size). The test of a top's order left 13 voids' barriers unchanged, 12 of them in metallic glasses. Three more, in trial cells of nitrides, gave no comparison, as the repeat found a lower start. No larger cell was tried.", "the_host": {"cells": "3 periodic cells with no surface, chosen from four or five for a low energy and no strong Bragg peak, though so small a cell can be partly ordered or demixed. Learned potentials quenched them from the melt (NEP89, under 1 GPa, at about 200 and 500 K/ps; PET-MAD-S 1.6 at about 300 K/ps), with springs to keep hot anions from pairing. The learned PET-MAD-S 1.6 annealed each briefly and kept whichever of 360 or more local disturbances, swaps of unlike atoms among them, lowered it, and r²SCAN relaxed it to about zero stress. Such a glass can still settle further, and a deposited film can be more porous, less pure or crystalline.", "atoms_in_a_cell": {"N": 56, "W": 56}, "in_r²SCAN_without_spin": {"density_g_cm3": 14.01, "one_cell's_rough_bulk_modulus_GPa": 280, "states_at_the_Fermi_level_per_eV_and_atom": 0.3, "mean_Bader_charges_e": {"N": -1.47, "W": 1.47}}}, "over_the_voids": {"solution_energy_eV": {"count": 6, "mean": {"r²SCAN": 0.7, "PBEsol": 0.34, "RPBE": 0.84}, "r²SCAN's_range": [-0.43, 1.81], "r²SCAN's_standard_error": 0.36, "methods'_agreement_beyond_0.05_eV": {"on_each_member's_sign": {"agree": 5, "disagree": 0, "too_close_to_tell": 1}, "on_each_pair's_order": {"agree": 15, "disagree": 0}}}, "barrier_eV": {"count": 6, "mean": {"r²SCAN": 1.48, "PBEsol": 1.41, "RPBE": 1.37}, "r²SCAN's_range": [0.73, 2.58], "r²SCAN's_standard_error": 0.25, "methods'_agreement_beyond_0.05_eV": {"on_each_member's_sign": {"agree": 6, "disagree": 0}, "on_each_pair's_order": {"agree": 13, "disagree": 1, "too_close_to_tell": 1}}}, "top_over_the_element_eV": {"count": 6, "mean": {"r²SCAN": 2.17, "PBEsol": 1.75, "RPBE": 2.21}, "r²SCAN's_range": [3.16], "r²SCAN's_standard_error": 0.25, "methods'_agreement_beyond_0.05_eV": {"on_each_member's_sign": {"agree": 6, "disagree": 0}, "on_each_pair's_order": {"agree": 12, "disagree": 1, "too_close_to_tell": 2}}}}, "voids": [{"cell": 1, "took_the_site_of_a_host_atom": "N", "solution_energy_eV": {"r²SCAN": 1.02, "PBEsol": 0.63, "RPBE": 1.2}, "barrier_eV": {"r²SCAN": 1.48, "PBEsol": 1.45, "RPBE": 1.34}, "top_over_the_element_eV": {"r²SCAN": 2.5, "PBEsol": 2.08, "RPBE": 2.55}, "end_over_start_eV": {"r²SCAN": 0.15, "PBEsol": 0.33, "RPBE": 0.36}, "log10_of_the_hop's_rate_per_s": {"100 °C": {"r²SCAN": -7.1, "PBEsol": -6.6, "RPBE": -5.3, "spread": 1.8}, "400 °C": {"r²SCAN": 2.1, "PBEsol": 2.3, "RPBE": 3.1, "spread": 1.0}}, "in_r²SCAN": {"start's_distance_from_the_void_Å": 1.5, "at_the_start": {"neighbours": {"W": {"count": 6, "shortest_Å": 2.38, "mean_Å": 2.57}}, "charge_e": -0.76, "volume_Å³": 16.6, "moment_μB": 0.0, "atoms_near": "W 0.24 1.96 1.32; W -1.55 0.25 -1.82; W 0.89 -1.71 -1.51; W 0.73 1.90 -1.59; N 1.98 1.66 0.21; W -2.36 0.76 0.86; N -0.91 -2.32 -0.81; N -1.13 0.78 2.51; W 2.94 0.02 -0.68; N -2.97 -0.58 -0.61; N -1.18 -2.20 1.93; N 0.12 0.62 -3.13; N 1.41 -1.50 2.60; N 2.66 -2.02 -0.67; W -2.49 -2.28 0.54; N -1.88 2.80 0.74; W 0.71 0.20 3.47"}, "host_atoms_displaced_over_1_Å_at_the_start": {"N": 1}, "rise_in_the_cell's_pressure_on_insertion_GPa": 1.63, "estimated_change_at_a_relaxed_volume_eV": {"solution_energy": -0.03, "barrier": -0.06}, "at_the_top": {"neighbours": {"W": {"count": 5, "shortest_Å": 2.37, "mean_Å": 2.62}}, "charge_e": -0.65, "volume_Å³": 18.0, "moment_μB": 0.0}, "moving_most_across_the_top": "N, 3.2 Å from the guest", "at_the_end": {"neighbours": {"W": {"count": 5, "shortest_Å": 2.5, "mean_Å": 2.62}}, "charge_e": -0.8, "volume_Å³": 18.4, "moment_μB": 0.0}, "jump_Å": 2.18, "neighbours_left_behind": 4, "other_atoms_that_moved_over_1_Å": ["N 1.8"], "band": [[0.0, 0.0], [0.1, 0.07], [0.5, 0.34], [0.7, 1.24], [0.8, 1.53], [1.0, 1.32], [1.5, 0.99], [1.9, 0.36], [2.2, 0.08]], "other_bands'_tops_eV": ["1.68", "1.98 (unfinished)", "2.56 (unfinished)"], "moved_with_spin": false, "rise_in_the_cell's_pressure_from_start_to_top_GPa": 0.97}}, {"cell": 1, "doubts": ["Some of these results are doubtful; see the notes after them."], "solution_energy_eV": {"r²SCAN": 1.81, "PBEsol": 1.49, "RPBE": 1.85}, "barrier_eV": {"r²SCAN": 1.34, "PBEsol": 1.3, "RPBE": 1.16}, "top_over_the_element_eV": {"r²SCAN": 3.16, "PBEsol": 2.8, "RPBE": 3.01}, "end_over_start_eV": {"r²SCAN": 0.3, "PBEsol": 0.18, "RPBE": 0.28}, "log10_of_the_hop's_rate_per_s": {"100 °C": {"r²SCAN": -5.3, "PBEsol": -4.7, "RPBE": -2.8, "spread": 2.5}, "400 °C": {"r²SCAN": 3.1, "PBEsol": 3.4, "RPBE": 4.4, "spread": 1.3}}, "host_settled_by_eV": {"r²SCAN": 1.14}, "in_r²SCAN": {"start's_distance_from_the_void_Å": 1.0, "at_the_start": {"neighbours": {"W": {"count": 5, "shortest_Å": 2.36, "mean_Å": 2.43}}, "charge_e": -0.64, "volume_Å³": 15.1, "moment_μB": 0.0}, "host_atoms_displaced_over_1_Å_at_the_start": {"N": 1}, "rise_in_the_cell's_pressure_on_insertion_GPa": 1.73, "estimated_change_at_a_relaxed_volume_eV": {"solution_energy": -0.11, "barrier": -0.14}, "at_the_top": {"neighbours": {"W": {"count": 5, "shortest_Å": 2.24, "mean_Å": 2.6}}, "charge_e": -0.49, "volume_Å³": 15.7, "moment_μB": 0.0, "atoms_near": "W 0.73 -2.10 0.29; W -0.38 2.09 -0.86; N 2.07 0.63 0.82; W -1.60 -0.28 1.66; N 0.46 0.97 -2.42; N -1.81 1.78 0.90; N 1.71 -1.64 -1.34; W -2.64 0.92 -1.08; N 1.54 -1.52 2.12; N 0.75 2.95 0.71; W 1.58 0.58 2.65; W 2.37 0.08 -2.19; N -3.17 -0.59 0.27; N -0.23 -0.02 3.25; N -0.63 -3.33 -0.31; N -2.25 -0.44 -2.57; W -2.38 -2.56 -0.03; W -0.69 2.58 2.38"}, "moving_most_across_the_top": "the guest", "at_the_end": {"neighbours": {"N": {"count": 1, "shortest_Å": 1.7, "mean_Å": 1.7}, "W": {"count": 6, "shortest_Å": 2.35, "mean_Å": 2.71}}, "charge_e": 0.24, "volume_Å³": 13.2, "moment_μB": 0.0}, "jump_Å": 2.2, "neighbours_left_behind": 2, "other_atoms_that_moved_over_1_Å": [], "band": [[0.0, 0.0], [0.0, 0.16], [0.2, 0.34], [0.6, 0.88], [1.2, 1.37], [1.8, 0.83], [2.0, 0.43], [2.1, 0.26], [2.2, 0.18]], "other_bands'_tops_eV": ["1.62", "1.53 (unfinished)", "1.84 (unfinished)", "2.13 (unfinished)", "2.20 (unfinished)", "1.55 (unfinished)"], "moved_with_spin": false, "rise_in_the_cell's_pressure_from_start_to_top_GPa": 1.34}, "notes_on_the_results": {"doubts": ["The host settled by 1.1 eV around this guest, so its cell is no longer quite the one that other guests met."]}}, {"cell": 2, "solution_energy_eV": {"r²SCAN": 1.38, "PBEsol": 1.0, "RPBE": 1.42}, "barrier_eV": {"r²SCAN": 0.73, "PBEsol": 0.57, "RPBE": 0.69}, "top_over_the_element_eV": {"r²SCAN": 2.11, "PBEsol": 1.57, "RPBE": 2.11}, "end_over_start_eV": {"r²SCAN": 0.31, "PBEsol": 0.31, "RPBE": 0.39}, "log10_of_the_hop's_rate_per_s": {"100 °C": {"r²SCAN": 3.0, "PBEsol": 5.2, "RPBE": 3.6, "spread": 2.2}, "400 °C": {"r²SCAN": 7.7, "PBEsol": 8.9, "RPBE": 8.0, "spread": 1.2}}, "in_r²SCAN": {"start's_distance_from_the_void_Å": 1.9, "at_the_start": {"neighbours": {"N": {"count": 1, "shortest_Å": 1.68, "mean_Å": 1.68}, "W": {"count": 4, "shortest_Å": 2.32, "mean_Å": 2.54}}, "charge_e": 0.4, "volume_Å³": 14.0, "moment_μB": 0.0, "atoms_near": "N 0.44 1.29 0.98; W 2.01 -1.13 -0.23; W -1.66 0.65 1.52; W -1.55 0.91 -1.54; N -0.60 -0.67 -2.51; N 2.07 0.36 -1.75; N -0.31 2.51 -1.29; N -2.87 -0.16 -0.11; N -1.12 -1.15 2.45; N 1.08 -2.47 1.18; W -0.43 3.03 0.68; W 2.40 1.60 1.68; N 1.61 0.03 2.93; W 0.44 -2.31 -2.69"}, "host_atoms_displaced_over_1_Å_at_the_start": {"N": 1}, "rise_in_the_cell's_pressure_on_insertion_GPa": 2.59, "estimated_change_at_a_relaxed_volume_eV": {"solution_energy": -0.12, "barrier": 0.07}, "at_the_top": {"neighbours": {"N": {"count": 1, "shortest_Å": 2.0, "mean_Å": 2.0}, "W": {"count": 3, "shortest_Å": 2.34, "mean_Å": 2.36}}, "charge_e": -0.1, "volume_Å³": 15.5, "moment_μB": 0.0, "atoms_near": "N 1.02 1.46 0.92; W -1.12 1.52 -1.39; W -1.15 1.26 1.62; W 2.36 -0.27 -0.14; N -0.05 0.17 -2.53; N -2.48 0.68 0.00; N -0.55 -0.55 2.61; N 1.61 -1.84 1.31; N 0.12 -2.75 -1.32; W 0.98 -1.53 -2.59; N 0.23 3.02 -1.23; W -3.03 -1.18 0.31; N 2.56 1.07 -1.75; W 1.90 -2.84 -0.41; W 0.28 3.36 0.75"}, "moving_most_across_the_top": "the guest", "at_the_end": {"neighbours": {"N": {"count": 1, "shortest_Å": 1.78, "mean_Å": 1.78}, "W": {"count": 3, "shortest_Å": 2.37, "mean_Å": 2.42}}, "charge_e": 0.17, "volume_Å³": 16.7, "moment_μB": 0.0}, "jump_Å": 2.06, "neighbours_left_behind": 3, "other_atoms_that_moved_over_1_Å": [], "band": [[0.0, 0.0], [0.3, 0.2], [0.9, 0.68], [1.4, 0.26], [1.4, 0.26], [1.5, 0.56], [1.8, 0.6], [2.1, 0.33]], "band's_warnings": ["neb_end_point"], "other_bands'_tops_eV": ["0.68", "0.77", "0.77", "1.29 (unfinished)"], "moved_with_spin": false, "rise_in_the_cell's_pressure_from_start_to_top_GPa": -1.07}}, {"cell": 2, "doubts": ["Some of these results are doubtful; see the notes after them."], "solution_energy_eV": {"PBEsol": -0.39, "RPBE": 0.03}, "barrier_eV": {"r²SCAN": 1.5, "PBEsol": 1.57, "RPBE": 1.51}, "top_over_the_element_eV": {"PBEsol": 1.18, "RPBE": 1.54}, "end_over_start_eV": {"r²SCAN": 1.27, "PBEsol": 1.43, "RPBE": 1.28}, "log10_of_the_hop's_rate_per_s": {"100 °C": {"r²SCAN": -7.4, "PBEsol": -8.3, "RPBE": -7.5, "spread": 0.9}, "400 °C": {"r²SCAN": 1.9, "PBEsol": 1.4, "RPBE": 1.9, "spread": 0.5}}, "host_settled_by_eV": {"r²SCAN": 0.55}, "in_r²SCAN": {"start's_distance_from_the_void_Å": 0.6, "at_the_start": {"neighbours": {"W": {"count": 5, "shortest_Å": 2.33, "mean_Å": 2.47}}, "charge_e": -0.7, "volume_Å³": 15.6, "moment_μB": 0.0, "atoms_near": "W 1.25 -0.01 1.96; N 0.66 -1.74 -1.48; W 2.11 -0.43 -1.06; W -1.69 1.64 0.52; W 0.41 -2.46 0.45; N -0.19 2.57 -0.25; W -2.21 -1.43 -0.34; N -2.20 -0.25 1.48; N 1.78 1.91 1.54; N -0.60 0.48 -2.96; N -3.03 0.82 -0.84; W -1.20 -1.85 2.41; W 1.73 2.79 -0.27; N 2.89 1.42 -1.14; N -2.22 -1.57 -2.34"}, "host_atoms_displaced_over_1_Å_at_the_start": {"W": 1}, "rise_in_the_cell's_pressure_on_insertion_GPa": 1.95, "estimated_change_at_a_relaxed_volume_eV": {"solution_energy": -0.02, "barrier": -0.12}, "at_the_top": {"neighbours": {"W": {"count": 5, "shortest_Å": 2.31, "mean_Å": 2.52}}, "charge_e": -0.86, "volume_Å³": 17.8, "moment_μB": 0.0, "atoms_near": "W 0.77 1.24 1.79; W -0.69 -1.98 -1.07; W 1.45 0.07 -1.91; W -2.28 -0.83 0.87; N -0.45 -0.64 -2.67; N 0.92 2.71 0.31; W -0.06 -2.36 1.79; N -2.84 0.84 -0.21; N 2.80 0.60 0.96; N -1.00 1.78 2.29; N 0.87 -0.63 2.89; N 0.80 -3.20 0.19; N -1.65 -2.81 0.55; W -1.17 -0.19 3.12; W 3.21 -1.00 -0.13; W 2.75 1.97 -0.49; W -3.00 -0.48 -1.83; N 2.32 -2.04 -1.84"}, "moving_most_across_the_top": "the guest", "at_the_end": {"neighbours": {"N": {"count": 1, "shortest_Å": 1.75, "mean_Å": 1.75}, "W": {"count": 7, "shortest_Å": 2.33, "mean_Å": 2.64}}, "charge_e": 0.08, "volume_Å³": 12.3, "moment_μB": 0.0}, "jump_Å": 3.6, "neighbours_left_behind": 2, "other_atoms_that_moved_over_1_Å": ["N 1.7", "W 1.6", "N 1.1", "N 1.1"], "band": [[0.0, 0.0], [0.3, 0.38], [0.4, 0.81], [1.2, 1.46], [2.0, 1.59], [2.6, 0.8], [3.2, 0.45], [3.6, -0.35], [3.5, 0.12], [3.5, 1.08], [3.6, 1.43]], "band's_warnings": ["neb_end_point"], "other_bands'_tops_eV": ["1.82 (unfinished)", "2.00 (unfinished)", "2.67 (unfinished)", "2.80 (unfinished)", "2.09 (unfinished)"], "moved_with_spin": false, "rise_in_the_cell's_pressure_from_start_to_top_GPa": 1.82}, "notes_on_the_results": {"doubts": ["Between its ends the band dips 0.3 eV below both, so the barrier isn't that of leaving the lowest state on the way.", "The host settled by 0.6 eV around this guest, so its cell is no longer quite the one that other guests met."]}}, {"cell": 3, "doubts": ["Some of these results are doubtful; see the notes after them."], "solution_energy_eV": {"r²SCAN": 0.52, "PBEsol": 0.11, "RPBE": 0.78}, "barrier_eV": {"r²SCAN": 1.23, "PBEsol": 1.11, "RPBE": 1.22}, "top_over_the_element_eV": {"r²SCAN": 1.75, "PBEsol": 1.22, "RPBE": 2.0}, "end_over_start_eV": {"r²SCAN": -0.59, "PBEsol": -0.34, "RPBE": -0.67}, "log10_of_the_hop's_rate_per_s": {"100 °C": {"r²SCAN": -3.8, "PBEsol": -2.2, "RPBE": -3.5, "spread": 1.6}, "400 °C": {"r²SCAN": 3.9, "PBEsol": 4.8, "RPBE": 4.0, "spread": 0.9}}, "in_r²SCAN": {"start's_distance_from_the_void_Å": 1.4, "at_the_start": {"neighbours": {"N": {"count": 2, "shortest_Å": 1.71, "mean_Å": 1.72}, "W": {"count": 6, "shortest_Å": 2.56, "mean_Å": 2.85}}, "charge_e": 1.19, "volume_Å³": 11.0, "moment_μB": 0.0, "atoms_near": "N -0.82 0.45 1.43; N -0.77 0.99 -1.21; W 2.39 0.09 0.91; N -0.53 -2.19 1.29; W -1.26 -2.22 -0.54; N 2.22 -1.22 -0.65; N -2.70 -0.72 -0.47; W 0.18 -1.03 2.72; W 0.69 1.78 2.21; W -0.88 2.82 -0.26; N -0.88 -1.42 -2.47; W 1.05 -1.95 -2.19; W -2.93 0.53 1.19; N 2.34 2.12 0.85; N 1.05 3.00 -0.96; N 1.44 0.09 -3.00; W -0.69 0.50 -3.25; W -2.84 1.03 -1.55"}, "host_atoms_displaced_over_1_Å_at_the_start": {}, "rise_in_the_cell's_pressure_on_insertion_GPa": 1.1, "estimated_change_at_a_relaxed_volume_eV": {"solution_energy": -0.02, "barrier": 0.0}, "at_the_top": {"neighbours": {"N": {"count": 3, "shortest_Å": 1.64, "mean_Å": 1.67}, "W": {"count": 4, "shortest_Å": 2.37, "mean_Å": 2.81}}, "charge_e": 2.35, "volume_Å³": 7.0, "moment_μB": 0.0, "atoms_near": "N 0.54 0.55 1.45; N 0.18 1.22 -1.11; N -1.71 0.07 0.03; W 0.00 -2.31 -0.52; N 0.59 -2.03 1.39; N 0.20 -1.23 -2.43; W -1.88 1.45 -1.55; W -2.12 1.06 1.74; W 0.20 3.08 -0.14; W 1.40 -0.83 2.73; N 3.13 -0.74 -0.44; N -1.91 -2.60 0.52; W 0.37 0.76 -3.16; W 2.15 -1.62 -2.02; W 1.77 1.99 2.31; W -1.16 -2.15 2.59"}, "moving_most_across_the_top": "N, 1.6 Å from the guest", "at_the_end": {"neighbours": {"N": {"count": 2, "shortest_Å": 1.66, "mean_Å": 1.67}, "W": {"count": 4, "shortest_Å": 2.32, "mean_Å": 2.53}}, "charge_e": 1.34, "volume_Å³": 9.1, "moment_μB": 0.0}, "jump_Å": 2.35, "neighbours_left_behind": 6, "other_atoms_that_moved_over_1_Å": ["W 1.8"], "band": [[0.0, 0.0], [0.5, 0.88], [1.0, 1.15], [1.1, 1.26], [0.9, 1.0], [1.0, 1.18], [1.2, 0.67], [1.5, 0.21], [1.4, 0.19], [1.9, 0.18], [2.4, -0.47]], "other_bands'_tops_eV": ["2.26 (unfinished)", "2.89 (unfinished)", "3.21 (unfinished)"], "moved_with_spin": false, "rise_in_the_cell's_pressure_from_start_to_top_GPa": 0.01}, "notes_on_the_results": {"doubts": ["The motion across the top is chiefly that of other atoms, so the barrier of the hopping atom's own step may differ."]}}, {"cell": 3, "doubts": ["Some of these results are doubtful; see the notes after them."], "solution_energy_eV": {"r²SCAN": -0.43, "PBEsol": -0.82, "RPBE": -0.26}, "barrier_eV": {"r²SCAN": 2.58, "PBEsol": 2.47, "RPBE": 2.29}, "top_over_the_element_eV": {"r²SCAN": 2.15, "PBEsol": 1.65, "RPBE": 2.03}, "end_over_start_eV": {"r²SCAN": 2.22, "PBEsol": 2.02, "RPBE": 2.12}, "log10_of_the_hop's_rate_per_s": {"100 °C": {"r²SCAN": -21.9, "PBEsol": -20.5, "RPBE": -18.0, "spread": 3.9}, "400 °C": {"r²SCAN": -6.2, "PBEsol": -5.3, "RPBE": -4.0, "spread": 2.2}}, "host_settled_by_eV": {"r²SCAN": 0.78}, "in_r²SCAN": {"start's_distance_from_the_void_Å": 2.5, "at_the_start": {"neighbours": {"N": {"count": 1, "shortest_Å": 1.84, "mean_Å": 1.84}, "W": {"count": 5, "shortest_Å": 2.46, "mean_Å": 2.57}}, "charge_e": -0.16, "volume_Å³": 15.2, "moment_μB": 0.0, "atoms_near": "N 1.53 -0.41 0.94; W -0.71 1.83 1.48; W -2.26 -0.93 0.38; W 2.09 0.32 -1.34; W -0.12 2.37 -1.19; W 0.47 -1.80 2.06; N -0.31 0.33 2.80; N 0.32 1.19 -2.60; N 1.74 -1.80 -1.58; N 0.71 2.90 0.48; N -1.46 -2.76 -0.49; W -2.66 1.89 -0.36; N 1.07 -3.09 0.68; N -1.51 -2.14 2.10; W 0.38 -3.26 -1.22; W 1.77 0.49 3.00; W 2.91 -2.08 0.23"}, "host_atoms_displaced_over_1_Å_at_the_start": {"N": 4, "W": 1}, "rise_in_the_cell's_pressure_on_insertion_GPa": 1.42, "estimated_change_at_a_relaxed_volume_eV": {"solution_energy": -0.16, "barrier": -0.08}, "at_the_top": {"neighbours": {"W": {"count": 5, "shortest_Å": 2.35, "mean_Å": 2.49}}, "charge_e": -0.74, "volume_Å³": 16.4, "moment_μB": 0.0, "atoms_near": "W -0.86 -2.06 -0.74; W -1.03 -0.82 2.03; W -1.15 1.90 1.04; N 1.74 1.58 -0.77; W -2.41 0.39 -0.90; W 1.05 0.31 -2.40; N -1.10 0.09 -2.43; N -2.53 0.41 1.23; N -1.66 2.22 -0.95; N -0.31 -2.72 1.16; W 1.19 2.87 0.53; N 2.92 -1.41 0.18; W 1.57 -2.87 0.59; W 2.16 -1.91 -1.85; W 3.48 0.63 0.45"}, "moving_most_across_the_top": "N, 2.7 Å from the guest", "at_the_end": {"neighbours": {"W": {"count": 6, "shortest_Å": 2.34, "mean_Å": 2.59}}, "charge_e": -0.79, "volume_Å³": 16.9, "moment_μB": 0.0}, "jump_Å": 2.5, "neighbours_left_behind": 5, "other_atoms_that_moved_over_1_Å": ["N 1.3"], "band": [[0.0, 0.0], [0.6, 0.1], [0.5, 0.13], [0.9, 0.57], [1.7, 2.01], [2.1, 2.61], [2.4, 2.34], [2.4, 2.43], [2.5, 2.21]], "other_bands'_tops_eV": ["2.91", "3.12 (unfinished)", "3.15 (unfinished)", "3.86 (unfinished)"], "moved_with_spin": false, "rise_in_the_cell's_pressure_from_start_to_top_GPa": 0.58}, "notes_on_the_results": {"doubts": ["The host settled by 0.8 eV around this guest, so its cell is no longer quite the one that other guests met."]}}], "run_times": ["a search for paths on the learned potential PET-MAD-S 1.6 (113 atoms): 4,522 s on 16 vCPUs (AMD EPYC).", "r²SCAN relaxations and elastic bands in our DFT code, for a guest in a void, 18 runs (113 atoms): 603 to 3,651 s each on 16 vCPUs (AMD EPYC, AMD EPYC 9755, Intel Xeon, Intel Xeon 6975P-C).", "searches for saddles and their ends with a learned potential, and not DFT, 12 runs (113 atoms): 85 to 193 s each on one shared H100.", "searches for lower electronic states, and single points in r²SCAN, PBEsol and RPBE, in our DFT code, 4 runs (112 to 113 atoms): 1,475 to 3,218 s each on 16 vCPUs (AMD EPYC 9755, Intel Xeon).", "a search for paths on the learned potential PET-MAD-S 1.6, 5 runs (113 atoms): 1,601 to 3,846 s each on 4 vCPUs (AMD EPYC).", "r²SCAN relaxations and elastic bands in our DFT code, for a guest in a void, 5 runs (113 atoms): 37 to 99 s each on one H100.", "searches for lower electronic states, and single points in r²SCAN, PBEsol and RPBE, in our DFT code, 7 runs (112 to 113 atoms): 30 to 87 s each on one H100.", "r²SCAN relaxation of an element's crystal in our DFT code (4 atoms): 27 s on 8 vCPUs (AMD EPYC).", "PBEsol relaxation of an element's crystal in our DFT code (4 atoms): 21 s on 8 vCPUs (AMD EPYC).", "RPBE relaxation of an element's crystal in our DFT code (4 atoms): 36 s on 8 vCPUs (AMD EPYC).", "searches for lower electronic states, and single points in r²SCAN, PBEsol and RPBE, in our DFT code (112 atoms): 30 s on one H200."]}